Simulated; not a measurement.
{"formula": "Ta3Pt5", "space_group": "P4/mmm", "property": "orbital make-up of the electronic states", "method": {"name": "r²SCAN, with Löwdin's projections of the states", "program": "our DFT code", "known_error": "In our tests on 61 crystals, our DFT code and VASP agreed within 0.05 eV on a centre and 1 point on a share nine times in ten, but another choice of orbitals often changes a share by 10 to 60% of itself, and typically moves a centre by 0.1 eV, or by 0.3 for an early metal's d and 0.7 for a metal's p."}, "notes": ["Our DFT code projects the states on free atoms' orbitals, made orthogonal by Löwdin's method, and our own script averages over energy, so counts and shares are approximate.", "A shell's centre is the mean energy of the middle 80% of its filled states, over all its element's atoms, and its marks are the means around their 10% and 90% points. Its count includes its share of the bonds, so a formally empty shell has one too.", "Energies are from the Fermi level, and states are counted down to −12 eV, or −17 for Ta 5d. A shell may have gaps between its marks, so its centre is a mean and needn't be a level. Weight in a distant band can pull a mark far out, and the centre too.", "Densities of states are of both spins, and are converged to about 5%, except beside narrow peaks and in dips. Those at the Fermi level are averaged over about 0.1 eV, so beside a steep edge they take in its tail.", "The rest of the states lies in shells that aren't named, such as most elements' outer s, or in no orbital, as between the atoms. Most metals' empty p shells aren't projected on, so their neighbours' counts and shares take in part of that weight.", "These states are calculated without spin–orbit coupling, which would split Pt 5d and Ta 5d."], "structure": {"cell": {"a": 3.405, "c": 11.296}, "sites": [["Ta", "1a", 0, 0, 0], ["Ta", "2h", 0.5, 0.5, 0.3636], ["Pt", "1b", 0, 0, 0.5], ["Pt", "2g", 0, 0, 0.2553], ["Pt", "2h", 0.5, 0.5, 0.1216]], "relaxed_in": "r²SCAN", "starting_structure": "a calculated one from the Alexandria database"}, "values": {"filled_shells": {"Ta 5d": {"electrons_per_atom": 3.8, "centre_eV": -3.5, "lower_mark_eV": -6.5, "upper_mark_eV": -0.5}, "Pt 5d": {"electrons_per_atom": 8.8, "centre_eV": -4.12, "lower_mark_eV": -6.3, "upper_mark_eV": -1.9}}, "states_at_the_fermi_level_per_eV_per_atom": 0.6, "mean_states_per_eV_per_atom_in_ranges_from_the_fermi_level": {"−1.5 to 0 eV": 0.49, "−0.3 to 0 eV": 0.6, "0 to 0.3 eV": 0.59, "0 to 1.5 eV": 0.67}, "shares_at_the_fermi_level_percent": {"Ta 5d": 60, "Pt 5d": 22, "the rest": 18}, "states_at_the_fermi_level_per_eV_per_atom_of_its_element": {"Ta 5d": 0.95, "Pt 5d": 0.21}}, "ground_state": {"method": "r²SCAN", "program": "our DFT code", "energy_above_hull_meV_per_atom": 64, "magnetic_order": "none"}, "notes_on_the_results": {"notes": ["Within 1.5 eV of the Fermi level the density of states, per eV and atom and averaged over about 0.1 eV, is highest (0.86) at +0.80 eV. Within 1.5 eV of the Fermi level it is lowest (0.37) at −0.80 eV."]}, "run_times": {"this_property": ["Our DFT code, r²SCAN single point with density of states (8 atoms, 400 k-points, 2,166-point k-mesh for the density of states): 18 s on 16 vCPUs (AMD EPYC)."]}}